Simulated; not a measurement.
{"material": "amorphous In₇₀Ge₂₄Zr₆ oxide", "nominal_atomic_percent": {"Ge": 9.06, "In": 26.42, "O": 62.26, "Zr": 2.26}, "how_its_cells_were_made": "The learned potential PET-MAD-S 1.6 cooled 6 melts of about 98 atoms (starting temperature 3400 to 3900 K) at 75 to 85 K/ps, with its pressure corrected to DFT's, to 45% of their starting temperature, and then to 300 K in a few ps. VASP, in r²SCAN+rVV10 without spin, then relaxed each glass's atoms and volume at 0 K. Springs kept the hot anions from pairing. So fast a quench leaves more disorder than a real glass has, and the composition may really crystallise or unmix.", "cell": "Number 1 of 6. One cell's values scatter about the glass's.", "atoms_in_the_cell": {"Ge": 9, "In": 26, "O": 61, "Zr": 2}, "structure": {"method": "A learned potential's quench, last relaxed in r²SCAN+rVV10 by our DFT code.", "cubic_cell_side_angstrom": 10.916, "positions_angstrom": {"Ge": [[2.88, 1.27, 8.14], [9.41, 5.8, 4.76], [6.06, 1.95, 9.89], [0.79, 1.34, 1.37], [6.95, 4.54, 5.98], [2.64, 6.37, 4.03], [6.65, 3.87, 2.71], [8.57, 9.11, 8.36], [1.99, 6.04, 1.06]], "In": [[6.37, 6.7, 3.45], [0.86, 9.77, 9.0], [2.69, 9.08, 6.28], [7.68, 10.13, 4.76], [9.13, 1.47, 9.82], [9.31, 5.74, 1.53], [9.92, 4.05, 7.22], [6.74, 7.98, 0.16], [7.12, 4.79, 9.56], [1.34, 3.72, 10.14], [4.73, 1.02, 5.14], [3.41, 3.18, 2.18], [5.34, 10.15, 8.21], [6.06, 7.47, 6.51], [4.0, 10.89, 0.21], [9.69, 2.66, 4.01], [4.15, 4.08, 7.66], [7.23, 0.81, 1.98], [10.38, 6.71, 9.7], [4.13, 7.32, 9.41], [4.76, 9.25, 3.35], [1.81, 8.99, 1.11], [10.61, 0.73, 6.6], [7.53, 1.59, 6.92], [1.71, 6.03, 7.29], [2.14, 3.13, 5.1]], "O": [[2.8, 4.75, 6.15], [2.22, 10.2, 10.37], [9.56, 7.66, 8.04], [1.8, 7.07, 2.51], [2.73, 4.51, 0.68], [5.61, 5.47, 6.78], [3.69, 10.12, 4.87], [1.22, 8.06, 7.77], [7.03, 0.81, 8.85], [0.64, 9.9, 5.9], [7.92, 4.59, 7.63], [4.24, 7.04, 3.98], [2.38, 4.71, 3.5], [6.37, 8.46, 4.71], [3.44, 9.91, 1.93], [9.77, 10.48, 8.59], [6.07, 4.6, 4.22], [0.41, 2.21, 2.83], [8.88, 1.03, 5.3], [6.18, 2.91, 6.18], [8.68, 7.7, 1.52], [3.49, 2.05, 6.62], [5.49, 3.48, 9.16], [6.9, 8.68, 8.0], [8.87, 9.4, 6.4], [5.38, 3.34, 1.71], [9.94, 4.9, 3.32], [6.2, 0.04, 6.35], [1.82, 7.26, 5.34], [2.62, 2.93, 8.8], [0.22, 2.7, 5.74], [5.79, 1.0, 0.48], [6.0, 0.2, 3.57], [9.4, 2.13, 7.86], [3.29, 10.48, 7.72], [0.37, 5.59, 0.5], [2.68, 7.31, 0.07], [9.82, 7.5, 4.37], [0.35, 10.54, 1.57], [5.05, 9.16, 10.13], [4.44, 1.06, 9.26], [2.49, 1.67, 1.0], [5.87, 8.09, 1.99], [7.29, 5.37, 2.04], [4.3, 8.13, 7.4], [8.32, 8.99, 10.17], [8.7, 4.0, 5.34], [0.05, 8.5, 10.74], [3.14, 5.65, 8.74], [5.94, 6.43, 10.0], [8.8, 5.63, 10.44], [0.03, 2.19, 10.86], [0.32, 4.95, 8.67], [10.56, 5.81, 6.18], [8.73, 0.41, 0.57], [8.5, 10.18, 2.83], [7.69, 6.22, 5.31], [7.9, 2.62, 2.81], [1.12, 0.84, 8.16], [7.6, 2.85, 10.43], [3.47, 2.14, 3.92]], "Zr": [[10.5, 8.19, 6.11], [9.43, 9.5, 1.1]]}}, "density": {"method": "The volume that VASP's r²SCAN+rVV10 gave after the learned potential's quench.", "known_error": "It was 4% from the measured density (root mean square) in 45 oxide glasses and dense films.", "g_per_cm3": 6.12}, "thermal_conductivity": {"method": "Calculated by the harmonic theory of Allen and Feldman, in r²SCAN+rVV10 without spin, by our plane-wave PAW DFT code. That relaxed the cell's atoms again at its volume, to 0.003 eV/Å, and found its force constants by perturbation theory, at 500 eV and Γ. They were interpolated to 4×4×4 wavevectors, with the long-ranged forces of the Born charges. A mode's diffusivity sums its couplings to the others by the heat flux, and we gave that sum's delta function a Gaussian's standard deviation of 1.1 meV, which is four spacings of the lower half of the modes. The modes have Bose–Einstein statistics, and the structure is frozen at every temperature. Anharmonicity, the long free paths of sound waves, any electrons' heat and a film's interfaces are left out.", "known_error": "It usually reads low, and it failed its check on films. For about 55 bulk oxide glasses at room temperature, it gave a median 0.8 of the measured value, and 0.65 to 1.1 for eight in ten. About a quarter of those were measured as diffusivities, which we multiplied by our own heat capacities. For 19 oxide and nitride films the median was 0.8 too, but that range was 0.5 to 1.6, and it predicted the changes between one laboratory's films no better than assuming none. In–Zn and In–Ga–Zn oxides read 0.45 to 0.75, and no oxide of Hf or Zr could be checked. Other temperatures are nearly unchecked, and the cold values can be much lower still, as Si₃N₄'s was at 100 K.", "at_300_k_w_per_m_k": 0.714, "along_x_y_and_z_at_300_k_w_per_m_k": [0.737, 0.724, 0.681], "by_temperature_w_per_m_k": {"100 K": 0.422, "150 K": 0.539, "200 K": 0.619, "250 K": 0.674, "300 K": 0.714, "400 K": 0.763, "500 K": 0.79, "600 K": 0.806}}, "dielectric_response": {"method": "Perturbation theory in r²SCAN+rVV10 by our DFT code, on a shifted 2×2×2 mesh, with the ions' part from the harmonic modes at Γ. One soft mode can dominate that part in a cell.", "known_error": "These weren't themselves checked against measurements. In 356 oxide cells both constants were a median 2% above those of a method in VASP, whose static constant erred by about 25% against measured oxides. That one was 1.6 to 1.8 times too high for five of nine films with much La or Zr, and only 0.4 to 0.6 of the four highest measured constants, those of Nb₂O₅, SrTa₂O₆, LaLuO₃ and a bismuth borate.", "electronic_dielectric_constant": 4.01, "static_dielectric_constant": 15.1, "mean_born_charges_e": {"Ge": 3.55, "In": 3.28, "O": -2.07, "Zr": 4.68}}, "run_times": ["r²SCAN+rVV10 relaxation, perturbation theory with a field and Allen–Feldman sums in our DFT code (98 atoms): 646 s on 16 vCPUs (AMD EPYC)."]}